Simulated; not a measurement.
{"formula": "Na3PSe3S", "space_group": "R3c", "property": "spin–orbit splittings at the band edges", "method": {"name": "r²SCAN with spin–orbit coupling", "program": "dft", "known_error": "In our tests on 11 semiconductors with no atom heavier than tellurium, r²SCAN's split-off energies were typically 5% under the measured ones (in Carrier and Wei, arXiv:cond-mat/0403409), while its gaps are usually too narrow, and its spin splittings have had only one test against measurement (Sakano et al., arXiv:1205.3005)."}, "notes": ["The bands, and so the gap, were made self-consistent with spin–orbit coupling, with no atom moved.", "The remaining notes are on the crystal's structure and ground state.", "The gap in r²SCAN is typically 20 to 30% too narrow, by our tests."], "structure": {"cell": {"a": 10.445, "c": 12.086}, "sites": [["Na", "18b", 0.0231, 0.4804, 0], ["P", "6a", 0, 0, 0.0174], ["Se", "18b", 0.102, 0.2319, 0.0784], ["S", "6a", 0, 0, 0.349]], "relaxed_in": "r²SCAN", "starting_structure": "a guess, made by putting other elements into another crystal's structure, and relaxing or resizing it with learned potentials"}, "values": {"r²SCAN_gap_without_the_coupling_eV": 1.71, "r²SCAN_gap_with_the_coupling_eV": 1.68, "valence_top_at": "Γ", "conduction_bottom_at": "Γ", "valence_spin_splitting_meV": 0, "valence_spin_splitting_coefficient_α_eV_Å": 0.11, "conduction_spin_splitting_meV": 0, "conduction_spin_splitting_coefficient_α_eV_Å": "under 0.05"}, "ground_state": {"method": "r²SCAN", "program": "dft", "energy_above_hull_meV_per_atom": 0, "magnetic_order": "none"}, "notes_on_the_results": {"notes": ["Without the coupling, the valence edge at Γ has three levels within 173 meV. With it, the second pair of levels there lies 179 meV lower than the first, and the third 284 meV lower. The closest fit to one threefold level has a split-off energy of 148 meV. That doesn't count as a value, since the fit misses one of the levels by 19 meV.", "Without the coupling, the conduction edge isn't a threefold level that lies clear of the other bands, so it gets no split-off energy.", "Spins at the valence edge: the band's two branches lie within 1 meV of each other. Near Γ they part by 2αk, with a linear coefficient α of 0.11 eV Å across [0 0 1] and next to nothing along it. The spins circle round the point at right angles to k, in Rashba's pattern. Their component along any one axis makes up at most 50% of their squared length, with each direction of k weighted by its splitting squared. Rashba's pattern makes up 100% of the spins' squared length, with the same weights.", "Spins at the conduction edge: the band's two branches lie within 1 meV of each other. Near Γ they have no splitting that is linear in k, or one with a coefficient under 0.05 eV Å. The fit gives about 0.040, which is too small to be resolved here."]}, "run_times": {"this_property": ["r²SCAN+SOC single point with band energies (16 atoms, 32 k-points, with a search for the band edges over many further k-points): 62 s on 16 vCPUs (Intel Xeon)."]}}